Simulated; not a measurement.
{"formula": "Sc4PdZnGa2", "space_group": "R-3m", "property": "electric field gradients and quadrupole couplings", "method": {"name": "r²SCAN", "program": "our DFT code", "known_error": "In our tests on 74 crystals, 83 quadrupole couplings of various elements lay typically 10% from the measured ones, and within 25% four times in five, though small ones can be far off."}, "notes": ["The gradients are for atoms at rest. Vzz is the tensor's principal value of largest size. A coupling is the size of eQVzz/h, for the isotope's tabulated quadrupole moment Q (Stone, IAEA, INDC(NDS)-0833, 2021). A site's number counts its element's sites in the structure's order.", "The gradient at Pd is what is left of large parts that cancel. In our repeats of gradients over 0.3 × 10²¹ V/m² that passed our other checks, our DFT code's and VASP's sizes differed by over a quarter at 3 of 36 sites of Pd and 12 of 55 of Pt."], "caution": "Some of these results are doubtful; see the notes after them.", "values": {"sites": {"Sc1": {"Vzz_1e21_V_per_m2": -0.71, "asymmetry": 0.0, "isotope": "45Sc", "quadrupole_coupling_size_MHz": 3.76, "highest_NQR_line_MHz": 0.806}, "Sc2": {"Vzz_1e21_V_per_m2": 0.72, "asymmetry": 0.0, "isotope": "45Sc", "quadrupole_coupling_size_MHz": 3.85, "highest_NQR_line_MHz": 0.824}, "Pd": {"Vzz_1e21_V_per_m2": 1.71, "asymmetry": 0.0, "isotope": "105Pd", "quadrupole_coupling_size_MHz": 27.3, "highest_NQR_line_MHz": 8.18}, "Zn": {"Vzz_1e21_V_per_m2": -0.62, "asymmetry": 0.0, "isotope": "67Zn", "quadrupole_coupling_size_MHz": 1.81, "highest_NQR_line_MHz": 0.544}, "Ga": {"Vzz_1e21_V_per_m2": -0.26, "asymmetry": 0.0, "Vzz_axis": "along c (towards a neighbouring Sc)", "isotope": "69Ga", "quadrupole_coupling_size_MHz": 1.09, "highest_NQR_line_MHz": 0.545}}}, "structure": {"cell": {"a": 4.711, "c": 23.033}, "sites": [["Sc", "6c", 0, 0, 0.1237], ["Sc", "6c", 0, 0, 0.374], ["Pd", "3a", 0, 0, 0], ["Zn", "3b", 0, 0, 0.5], ["Ga", "6c", 0, 0, 0.2486]], "relaxed_in": "r²SCAN", "starting_structure": "a calculated one from the Alexandria database"}, "ground_state": {"method": "r²SCAN", "program": "our DFT code", "energy_above_hull_meV_per_atom": 9, "magnetic_order": "none"}, "notes_on_the_results": {"notes": ["By Löwdin's projections, Ga's p orbital along the axis of Vzz holds 1.02 electrons, and the two across it 1.01 each on average. These counts move charge from anions to cations, so they compare only between sites with like neighbours, and to about 0.03 electron. In our tests an imbalance of under 0.2 electron followed the gradient poorly.", "At Sc1, Sc2, Pd and Zn, a coarser mesh of k-points may change the gradient by up to a quarter, or by 0.04 × 10²¹ V/m² where it is small."]}, "run_times": {"this_property": ["Our DFT code, r²SCAN single point with electric field gradients, 2 runs (8 atoms): 8 s (1,372 k-points) and 13 s (2,916 k-points) on 16 vCPUs (AMD EPYC).", "Our DFT code, r²SCAN single point (8 atoms, 784 k-points): 28 s on 4 vCPUs (AMD EPYC).", "Together these used 7.5 vCPU-minutes."]}}